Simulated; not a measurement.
{"material": "amorphous Si₃₁Se₆₄Te₅", "family": "infrared chalcogenide glasses", "design": {"base": "Se", "second": "Te", "second_percent": 5, "third": "Si", "third_percent": 31, "fourth": null, "fourth_percent": 0}, "nominal_atomic_percent": {"Se": 64.0, "Si": 31.0, "Te": 5.0}, "method": "One cell of this glass, which learned potentials quenched from the melt and DFT then relaxed. One cell's values scatter about the glass's. The melts were cooled under a load, which was chosen to bring six trial glasses near their measured densities. So fast a quench leaves more disorder than a real glass has, and the composition may really crystallise or unmix. VASP then calculated the cells in r²SCAN+rVV10 at one k-point, without spin. A cell counts as relaxed if no force is over 0.15 eV/Å. A learned potential proposes how the ions follow a strain or a field, and directions in which it slides are pinned. That can leave one cell's modulus a fifth too high. The moduli are Voigt's averages, an upper bound. Neighbours are counted within 0.4 Å of the sum of their covalent radii but not across four-membered rings, and their means are over the atoms. The mean bond length averages each kind of bond's median. The formation energy is from the elements' crystals and molecules, whose runs had their own cutoff and k-meshes, with no correction. The electrons' responses are plain r²SCAN's. The spectrum is of independent electrons on a finer mesh, with the empty bands raised by HSE06's shift. Tauc's line is fitted where α is 100,000 to 400,000 per cm. The index is at 1550 nm, from that spectrum alone. The index leaves out the defects' absorption, below the Tauc gap or under 0.25 eV in r²SCAN. A nearly gapless cell's index can be a fifth from the others'.", "check_against_measurements": {"summary": "Against measurements on chalcogenide films and glasses, this method's mean error, and its root-mean-square error in a change, were: density 3% low and 4% (32 cases, and 1 with no value); Young's modulus 14% low and 20% (32 cases); index 7% high and 11% (18 cases); dielectric constant κ 4% high and 24% (8 cases, and 2 with no value); Tauc gap 22% low and 29% (27 cases). Over amorphous materials of all sorts, they were 1% high and 2% for 50 bond lengths, and 1% high and 13% for 53 coordination numbers. Between like materials the Tauc gap did no better than predicting no change. There were too few cases to judge dielectric constant κ. No formation energy or thermal conductivity was compared.", "properties": {"density": {"bar": "met", "least_change_taken_as_resolved": "10%"}, "Young's modulus": {"bar": "missed, with an error in a change of 20%, against a bar of 13% and 44% for predicting no change", "least_change_taken_as_resolved": "22%"}, "refractive index": {"bar": "missed, with an error in a change of 11%, against a bar of 3.5% and 22% for predicting no change", "least_change_taken_as_resolved": "13%"}, "mean bond length": {"bar": "missed, with an error in a change of 2.7% among films, against a bar of 2% and 22% for predicting no change", "least_change_taken_as_resolved": "4%"}, "mean coordination number": {"bar": "missed, with an error in a change of 13% (15% among films), against a bar of 10% and 69% for predicting no change", "least_change_taken_as_resolved": "17%"}}, "failed": {"Tauc gap, between like materials": "an error in a change of 29%, against a bar of 9% and 24% for predicting no change"}}, "atoms_in_the_cell": {"Se": 64, "Si": 31, "Te": 5}, "density_g_per_cm3": 3.406, "youngs_modulus_gpa": 12.676, "mean_coordination": 2.62, "mean_bond_length_angstrom": 2.311, "formation_energy_ev_per_atom": -0.373, "static_dielectric_constant": 5.712, "refractive_index": 2.123, "tauc_gap_ev": 2.477, "bulk_modulus_gpa": 8.696, "shear_modulus_gpa": 5.042, "electronic_dielectric_constant": 4.558, "hse06_gap_between_levels_at_gamma_ev": 2.538, "failures": [], "structure_from_the_learned_potential": {"cubic_cell_side_angstrom": 14.65, "positions_angstrom": {"Se": [[8.165, 4.339, 1.299], [13.05, 4.877, 2.515], [0.002, 3.806, 6.384], [13.837, 2.083, 13.879], [0.123, 12.628, 9.094], [4.983, 13.7, 3.225], [5.503, 3.842, 4.066], [3.521, 9.845, 8.147], [12.412, 8.408, 3.569], [12.882, 6.564, 7.489], [13.29, 0.534, 6.709], [11.17, 3.755, 5.104], [9.827, 12.982, 12.537], [3.415, 11.826, 0.565], [11.27, 3.458, 8.563], [2.918, 0.195, 9.243], [5.127, 4.841, 9.513], [8.039, 1.5, 3.8], [2.291, 4.015, 2.564], [8.984, 1.722, 13.252], [6.755, 4.571, 12.619], [3.357, 9.614, 3.822], [2.389, 0.639, 1.054], [12.22, 7.446, 14.565], [7.518, 10.305, 7.035], [9.497, 10.39, 4.213], [0.78, 7.651, 12.414], [1.84, 10.855, 11.689], [9.582, 7.443, 6.756], [11.44, 12.279, 7.39], [10.993, 2.021, 2.012], [3.616, 8.115, 9.768], [3.637, 13.75, 12.568], [10.96, 10.832, 0.985], [12.662, 13.921, 0.618], [6.587, 10.44, 1.999], [1.869, 7.016, 6.247], [1.149, 12.798, 3.358], [9.154, 7.64, 1.604], [2.522, 1.462, 4.995], [0.054, 8.884, 9.022], [9.505, 0.561, 6.704], [0.065, 10.322, 0.494], [7.893, 3.733, 7.022], [3.36, 12.593, 6.362], [7.223, 7.806, 9.811], [1.176, 5.239, 9.56], [6.54, 13.282, 13.753], [5.732, 1.918, 0.683], [12.719, 10.305, 12.313], [0.875, 7.188, 1.687], [14.208, 1.596, 10.107], [1.312, 14.26, 12.526], [6.737, 7.576, 4.503], [6.897, 11.575, 10.418], [3.925, 8.55, 0.22], [0.469, 10.47, 5.874], [14.132, 1.638, 3.255], [8.121, 9.703, 13.119], [6.152, 1.285, 10.675], [8.864, 13.676, 1.539], [11.584, 13.216, 3.937], [3.359, 2.796, 12.18], [10.109, 9.723, 9.814]], "Si": [[6.785, 2.497, 5.428], [8.068, 9.63, 10.857], [1.534, 9.032, 7.295], [2.984, 13.387, 2.152], [7.06, 8.225, 2.342], [1.656, 8.811, 10.667], [0.478, 4.953, 1.543], [6.82, 2.889, 2.463], [12.581, 9.713, 14.51], [8.609, 14.247, 13.992], [3.975, 0.849, 11.158], [9.978, 2.804, 6.805], [12.877, 13.713, 8.438], [4.326, 10.132, 1.792], [2.234, 11.384, 4.756], [10.515, 9.209, 2.553], [5.371, 3.362, 11.262], [8.669, 8.793, 8.311], [7.371, 3.046, 14.222], [11.412, 14.131, 6.027], [4.067, 14.422, 5.175], [8.333, 8.871, 5.464], [7.8, 11.883, 12.474], [1.711, 1.823, 2.887], [12.486, 4.399, 6.858], [0.934, 14.415, 10.255], [10.956, 14.407, 2.071], [13.069, 1.443, 1.244], [13.251, 7.075, 1.921], [0.382, 5.79, 7.469], [0.24, 9.843, 12.926]], "Te": [[3.043, 3.851, 8.476], [12.054, 0.261, 10.508], [5.652, 0.758, 6.846], [5.526, 6.698, 1.038], [0.152, 4.468, 13.746]]}}, "structure_relaxed_by_dft": {"cubic_cell_side_angstrom": 14.735, "positions_angstrom": {"Se": [[8.182, 4.357, 1.321], [13.126, 4.906, 2.529], [0.012, 3.831, 6.402], [13.958, 2.1, 13.977], [0.096, 12.682, 9.166], [4.981, 13.764, 3.284], [5.56, 3.861, 4.101], [3.482, 9.942, 8.187], [12.478, 8.431, 3.571], [12.984, 6.555, 7.605], [13.402, 0.517, 6.733], [11.245, 3.822, 5.129], [9.882, 13.04, 12.66], [3.465, 11.911, 0.582], [11.347, 3.442, 8.572], [2.869, 0.246, 9.311], [5.178, 4.898, 9.649], [8.091, 1.496, 3.838], [2.271, 4.033, 2.569], [8.991, 1.693, 13.359], [6.767, 4.538, 12.742], [3.379, 9.735, 3.879], [2.423, 0.635, 1.062], [12.3, 7.525, 14.648], [7.584, 10.333, 7.054], [9.591, 10.43, 4.237], [0.779, 7.69, 12.445], [1.851, 10.902, 11.731], [9.659, 7.487, 6.804], [11.534, 12.347, 7.402], [11.06, 2.018, 2.037], [3.609, 8.177, 9.769], [3.642, 13.836, 12.638], [11.086, 10.92, 1.022], [12.728, 14.017, 0.615], [6.615, 10.52, 1.983], [1.852, 7.075, 6.296], [1.146, 12.89, 3.367], [9.218, 7.751, 1.545], [2.592, 1.547, 4.971], [0.027, 8.938, 9.059], [9.609, 0.563, 6.672], [0.105, 10.366, 0.471], [7.96, 3.685, 7.072], [3.252, 12.752, 6.422], [7.259, 7.877, 9.847], [1.212, 5.199, 9.604], [6.585, 13.344, 13.862], [5.788, 1.879, 0.735], [12.805, 10.398, 12.415], [0.863, 7.22, 1.684], [14.267, 1.569, 10.169], [1.309, 14.281, 12.603], [6.842, 7.629, 4.477], [6.96, 11.666, 10.497], [3.924, 8.59, 0.311], [0.457, 10.547, 5.9], [14.215, 1.654, 3.246], [8.141, 9.76, 13.176], [6.127, 1.296, 10.75], [8.939, 13.73, 1.574], [11.663, 13.278, 3.949], [3.334, 2.825, 12.255], [10.16, 9.768, 9.878]], "Si": [[6.833, 2.501, 5.453], [8.104, 9.7, 10.912], [1.512, 9.096, 7.33], [2.997, 13.468, 2.176], [7.139, 8.323, 2.329], [1.651, 8.862, 10.697], [0.468, 4.979, 1.554], [6.868, 2.889, 2.504], [12.686, 9.791, 14.608], [8.656, 14.303, 14.117], [3.941, 0.868, 11.238], [10.068, 2.808, 6.802], [12.968, 13.785, 8.459], [4.341, 10.216, 1.837], [2.215, 11.491, 4.801], [10.599, 9.268, 2.552], [5.365, 3.369, 11.364], [8.737, 8.839, 8.362], [7.401, 3.026, 14.344], [11.518, 14.201, 6.032], [4.043, 14.531, 5.21], [8.424, 8.913, 5.487], [7.848, 11.963, 12.562], [1.706, 1.833, 2.873], [12.58, 4.414, 6.897], [0.91, 14.478, 10.333], [11.027, 14.493, 2.087], [13.14, 1.461, 1.235], [13.319, 7.104, 1.921], [0.409, 5.796, 7.529], [0.252, 9.885, 12.978]], "Te": [[3.141, 3.897, 8.525], [12.113, 0.227, 10.526], [5.648, 0.788, 6.872], [5.622, 6.783, 1.015], [0.128, 4.512, 13.848]]}}, "run_times": ["melt and quench on a learned NEP in LAMMPS, and an anneal on PET-MAD-S 1.6, 6 runs (100 atoms): 884 to 1,286 s each on 4 vCPUs (AMD EPYC, Intel Xeon).", "r²SCAN+rVV10 relaxation in VASP, 6 runs (100 atoms): 302 to 1,863 s each on 16 vCPUs (AMD EPYC, Intel Xeon).", "r²SCAN response to a field in VASP, 4 runs (100 atoms): 955 to 6,604 s each on 16 vCPUs (AMD EPYC, Intel Xeon).", "r²SCAN+rVV10 force constants in VASP, 4 runs (100 atoms): 503 to 4,908 s each on 16 vCPUs (AMD EPYC, Intel Xeon).", "r²SCAN+rVV10 elastic constants in VASP, 6 runs (100 atoms): 736 to 1,434 s each on 16 vCPUs (AMD EPYC, Intel Xeon).", "HSE06 levels in VASP, 4 runs (100 atoms): 136 to 361 s each on 16 vCPUs (AMD EPYC, Intel Xeon).", "r²SCAN optical spectrum in VASP, 4 runs (100 atoms): 470 to 943 s each on 16 vCPUs (AMD EPYC, Intel Xeon)."]}